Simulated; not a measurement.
{"formula": "BaLaAsO", "space_group": "Pmc2_1", "property": "band gap", "method": {"name": "HSE06, without phonons or spin–orbit coupling, but for the values that name the coupling", "program": "dft", "known_error": "In our tests on 150 semiconductors to which it gave 1 to 4 eV, HSE06 missed the measured gap by 0.3 eV on average, and was up to about 1 eV too narrow in ionic ones."}, "values": {"band_gap_eV": 1.02, "gap_type": "direct", "valence_top_at": "Γ", "conduction_bottom_at": "Γ", "least_direct_gap_eV": 1.02, "band_gap_with_spin_orbit_eV": 1.01}, "structure": {"cell": {"a": 4.553, "b": 7.284, "c": 7.125}, "sites": [["Ba", "2a", 0, 0.1362, 0], ["La", "2b", 0.5, 0.4733, 0.3065], ["As", "2a", 0, 0.314, 0.5569], ["O", "2b", 0.5, 0.2901, 0.0389]], "relaxed_in": "r²SCAN+rVV10", "starting_structure": "a calculated one from the Open Quantum Materials Database"}, "ground_state": {"method": "r²SCAN+rVV10", "program": "dft", "energy_above_hull_meV_per_atom": 129, "band_gap_eV": 0.82, "magnetic_order": "none"}, "notes_on_the_results": {"notes": ["The gap with spin–orbit coupling is HSE06's, less the 0.01 eV that the coupling takes from the gap in r²SCAN on this structure."]}, "run_times": {"this_property": ["HSE06 single point with band energies (8 atoms, 72 k-points, bands at 2 k-points): 27 s on 16 vCPUs (AMD EPYC).", "r²SCAN single point, 2 runs (8 atoms): 11 s (48 k-points) and 17 s (160 k-points) on 4 vCPUs (AMD EPYC).", "r²SCAN single point with band energies (8 atoms, 90 k-points, bands at 120 k-points): 10 s on 16 vCPUs (AMD EPYC).", "r²SCAN single point with band energies (8 atoms, 90 k-points, bands at 4 k-points): 14 s on 4 vCPUs (AMD EPYC).", "r²SCAN+SOC single point with band energies (8 atoms, 60 k-points, with a search for the band edges over many further k-points): 44 s on 16 vCPUs (AMD EPYC).", "Together these used 24 vCPU-minutes.", "Of these, the runs added for a study of the band edges with spin–orbit coupling (methods run: r²SCAN, r²SCAN+SOC) used 17 vCPU-minutes.", "A calculation may also rest on runs that weren't added for it."]}}